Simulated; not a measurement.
{"formula": "TcOF4", "space_group": "P6_3/m", "property": "magnetic ground state among collinear orders", "method": {"name": "r²SCAN+rVV10", "program": "dft", "known_error": "On insulators without a U in our tests, it told rightly whether a magnet has a net moment or is an antiferromagnet in 124 of 135, missed measured ordered moments by 0.4 μB on average, and gave an order to 9 of 22 that really have none. Its competing phases and elements may have used any of our builds. Put on one zero, their energies agreed within 0.13 meV per atom in nine of ten, but about one magnetic run in fifty ended in another state."}, "notes": ["The moments are spins alone, and a site's is that within a sphere whose radius is about 0.4 of its atom's shortest bond. That holds only a third to three quarters of a 4d or 5d ion's spin.", "A label such as F1 counts that element's sites, in the structure's order.", "A real form can lie above another if it is made at high pressure or temperature. DFT can also misrank two forms, as r²SCAN puts rutile above anatase, and hcp Co above bcc.", "Another structure of this formula may hold other molecules, as an isomer does, and then isn't a form of the same compound.", "Without a U, the gap in r²SCAN+rVV10 of a compound with moments on an open d shell can be several times too narrow."], "caution": "Some of these results are doubtful; see the notes after them.", "structure": {"cell": {"a": 8.88, "c": 7.802}, "sites": [["Tc", "6h", 0.0577, 0.3976, 0.25], ["O", "6h", 0.4752, 0.1493, 0.25], ["F", "6h", 0.0767, 0.2022, 0.25], ["F", "6h", 0.1501, 0.6431, 0.25], ["F", "12i", 0.1128, 0.4205, 0.0191]], "relaxed_in": "r²SCAN+rVV10", "starting_structure": "a measured one from the Crystallography Open Database"}, "values": {"magnetic_order": "antiferromagnetic", "kind_of_order_is_decided_in_this_method": false, "net_moment_μB_per_formula_unit": 0.0, "site_moments_μB": {"Tc": [0.43, -0.43], "O": [0.08, -0.08], "F1": [0.07, -0.07], "F2": [0.04, -0.04], "F3": [0.06, -0.06]}, "list_of_orders": [{"order": "the ground state's order (spins opposed in none of the Tc–Tc pairs at 4.19 Å and all at 4.63 Å)", "energy_meV_per_magnetic_atom": -0.3}, {"order": "spins opposed in 2/3 of the Tc–Tc pairs at 4.19 Å and all at 4.63 Å", "energy_meV_per_magnetic_atom": -0.3}, {"order": "spins opposed in none of the Tc–Tc pairs at 4.19 Å and 1/3 at 4.63 Å", "energy_meV_per_magnetic_atom": -0.2}, {"order": "spins opposed in none of the Tc–Tc pairs at 4.19 Å and half at 4.63 Å", "energy_meV_per_magnetic_atom": -0.2}, {"order": "parallel spins", "energy_meV_per_magnetic_atom": 0}]}, "ground_state": {"method": "r²SCAN+rVV10", "program": "dft", "energy_above_hull_meV_per_atom": 13}, "notes_on_the_results": {"notes": ["By their coarse meshes of k-points, the list's energies can be several meV off.", "The lowest orders that were compared lie within 1 meV per magnetic atom of each other, so in this method the crystal would order only below about 10 K, if at all, unless other pairs of spins couple more strongly.", "The crystal lies 13 meV per atom above another structure of this formula, one built by analogy with a form of ReOF₄, in space group C2/c.", "The magnetic order is undecided, since the lowest states are too close to rank with confidence. One of them has a net moment of 0.3 μB per formula unit, and the values are for another. Spins are parallel out to 4.19 Å, and opposed in all of the Tc–Tc pairs at 4.63 Å and in all at 5.11 Å. The spins form alternating (001) layers, 3.9 Å apart.", "This is the lowest state found from 14 collinear starts. The list's distances and energies, per Tc, are from rougher runs with fewer k-points, on the structure relaxed from parallel spins. With the full k-points, and relaxed only where that promised a gain, this state lies 0.3 meV per Tc below parallel spins. Relaxing this order promised next to no gain, so its structure is the one to which the parallel start relaxed. In the rougher runs, an opposed order at −0.3 meV per Tc has a gap in r²SCAN+rVV10 that is 0.08 eV wider than parallel spins'. The list leaves out further states, from −0.2 up."]}}